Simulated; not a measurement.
{"material": "amorphous As₄₂S₅₈", "nominal_atomic_percent": {"As": 42.0, "S": 58.0}, "how_its_cells_were_made": "A learned potential (a NEP) cooled 6 melts of about 100 atoms (starting temperature 1200 K) at 0.7 K/ps, under 0.3 GPa, and another, PET-MAD, annealed them. VASP, in r²SCAN+rVV10 without spin, then relaxed each glass's atoms and volume at 0 K. The melts were cooled under a load, which was chosen to bring six trial glasses near their measured densities. So fast a quench leaves more disorder than a real glass has, and the composition may really crystallise or unmix.", "cell": "Number 3 of 6. One cell's values scatter about the glass's.", "atoms_in_the_cell": {"As": 42, "S": 58}, "structure": {"method": "A learned potential's quench, last relaxed in r²SCAN+rVV10 by our DFT code.", "cubic_cell_side_angstrom": 13.846, "positions_angstrom": {"As": [[3.45, 2.07, 8.68], [6.21, 9.04, 12.09], [13.13, 5.01, 11.68], [12.73, 0.57, 7.79], [13.25, 0.48, 0.65], [9.46, 11.3, 11.7], [4.75, 7.6, 1.03], [9.15, 7.86, 13.39], [13.08, 13.13, 11.04], [2.78, 5.36, 7.91], [5.22, 4.45, 12.72], [7.28, 4.98, 3.12], [0.29, 10.32, 2.95], [11.52, 3.14, 1.24], [1.81, 6.94, 11.13], [0.37, 5.75, 3.2], [1.09, 0.27, 6.58], [12.02, 11.23, 7.85], [5.2, 0.27, 0.83], [12.29, 8.09, 13.3], [2.78, 4.54, 1.4], [6.0, 5.49, 7.85], [13.82, 7.78, 5.64], [8.19, 10.01, 9.88], [6.04, 0.36, 9.15], [9.32, 9.38, 6.69], [12.51, 3.71, 7.28], [0.87, 2.31, 3.89], [7.78, 12.21, 1.97], [4.2, 10.58, 5.42], [7.71, 13.01, 12.28], [8.64, 4.26, 0.04], [4.27, 8.53, 8.7], [9.61, 4.48, 5.03], [6.11, 8.15, 4.51], [0.83, 10.21, 10.01], [3.11, 12.41, 2.82], [1.45, 9.65, 13.54], [2.56, 11.88, 10.91], [9.21, 0.74, 10.97], [10.11, 11.91, 4.94], [5.59, 1.12, 3.23]], "S": [[12.62, 7.28, 3.75], [8.19, 3.18, 2.0], [3.88, 0.12, 4.32], [11.81, 13.63, 12.85], [11.79, 1.83, 6.15], [10.66, 8.03, 11.72], [4.04, 10.54, 7.75], [6.45, 10.33, 5.04], [4.59, 3.32, 0.74], [6.08, 7.77, 7.54], [5.32, 1.67, 7.43], [2.32, 0.1, 8.47], [9.95, 9.69, 4.5], [4.4, 4.96, 6.33], [1.01, 9.75, 4.99], [1.23, 13.17, 12.16], [7.71, 7.93, 10.78], [2.12, 9.47, 1.85], [3.91, 6.17, 2.56], [8.53, 13.75, 0.42], [6.11, 10.68, 10.51], [0.47, 10.99, 7.9], [10.52, 4.41, 8.23], [10.17, 12.8, 9.99], [12.57, 5.82, 13.74], [3.33, 10.48, 12.55], [7.16, 3.34, 12.38], [1.5, 6.19, 5.1], [13.07, 3.89, 3.86], [4.53, 1.41, 10.57], [1.58, 4.73, 11.66], [7.4, 13.69, 3.66], [11.37, 9.04, 7.64], [3.0, 13.8, 1.04], [13.17, 2.44, 9.04], [7.96, 9.86, 13.43], [13.44, 7.02, 10.58], [10.74, 8.54, 1.06], [1.44, 2.46, 6.11], [5.7, 11.92, 1.24], [6.46, 8.48, 2.23], [0.87, 12.51, 3.22], [2.4, 7.6, 7.75], [10.01, 5.83, 6.82], [12.26, 12.06, 5.71], [9.2, 6.18, 3.59], [7.89, 1.59, 9.33], [11.57, 0.98, 2.07], [6.25, 6.26, 13.7], [10.28, 2.88, 13.17], [9.12, 11.65, 6.97], [2.75, 3.55, 3.45], [13.53, 2.74, 0.21], [7.37, 3.97, 5.16], [12.84, 10.83, 11.09], [1.84, 7.42, 13.36], [3.86, 8.49, 4.68], [4.43, 5.39, 9.52]]}}, "density": {"method": "The volume that VASP's r²SCAN+rVV10 gave after the learned potential's quench.", "known_error": "It was about 4% under the measured density in 32 chalcogenide glasses and films.", "g_per_cm3": 3.13}, "thermal_conductivity": {"method": "Calculated by the harmonic theory of Allen and Feldman, in r²SCAN+rVV10 without spin, by our plane-wave PAW DFT code. That relaxed the cell's atoms again at its volume, to 0.003 eV/Å, and found its force constants by perturbation theory, at 300 eV and Γ. They were interpolated to 4×4×4 wavevectors, with the long-ranged forces of the Born charges. A mode's diffusivity sums its couplings to the others by the heat flux, and we gave that sum's delta function a Gaussian's standard deviation of 0.57 meV, which is four spacings of the lower half of the modes. The modes have Bose–Einstein statistics, and the structure is frozen at every temperature. Anharmonicity, the long free paths of sound waves, any electrons' heat and a film's interfaces are left out.", "known_error": "It usually reads low, and it failed its check on changes. For about 35 chalcogenide glasses and films at room temperature, it gave a median of about 0.75 of the measured value, and 0.6 to 1.15 for eight in ten. Most bulk selenides read about 0.7, as did Ge₂Sb₂Te₅, the best-measured film, while one laboratory's films and two Te-rich glasses mostly read high. It followed the changes among bulk Ge–Ga–Se glasses, but among like tellurides it did worse than assuming none. Other temperatures are unchecked, and many such glasses soften or crystallise below 600 K.", "cautions": ["Some of these results are doubtful; see the notes after them."], "at_300_k_w_per_m_k": 0.148, "along_x_y_and_z_at_300_k_w_per_m_k": [0.157, 0.142, 0.144], "by_temperature_w_per_m_k": {"100 K": 0.118, "150 K": 0.132, "200 K": 0.14, "250 K": 0.145, "300 K": 0.148, "400 K": 0.151, "500 K": 0.152, "600 K": 0.153}, "notes_on_the_results": {"cautions": ["In this cell, some interpolated modes away from Γ are imaginary, and are left out."]}}, "dielectric_response": {"method": "Perturbation theory in r²SCAN+rVV10 by our DFT code, on one shifted k-point, with the ions' part from the harmonic modes at Γ. One soft mode can dominate that part in a cell.", "known_error": "These weren't checked against measurements, and defect levels in a quenched cell's gap can inflate them. In 99 chalcogenide cells the electronic constant was a median 6% above that of a method in VASP, and the static one 9%.", "electronic_dielectric_constant": 6.15, "static_dielectric_constant": 8.76, "mean_born_charges_e": {"As": 1.74, "S": -1.26}}, "run_times": ["r²SCAN+rVV10 relaxation, perturbation theory with a field and Allen–Feldman sums in our DFT code (100 atoms): 552 s on 16 vCPUs (AMD EPYC)."]}